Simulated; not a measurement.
{"formula": "CaAs2S4", "space_group": "P1", "property": "spin–orbit splittings at the band edges", "method": {"name": "r²SCAN with spin–orbit coupling", "program": "dft", "known_error": "In our tests on 11 semiconductors with no atom heavier than tellurium, r²SCAN's split-off energies were typically 5% under the measured ones (in Carrier and Wei, arXiv:cond-mat/0403409), while its gaps are usually too narrow, and its spin splittings have had only one test against measurement (Sakano et al., arXiv:1205.3005)."}, "notes": ["The bands, and so the gap, were made self-consistent with spin–orbit coupling, with no atom moved.", "Coordinates of k are in the reciprocal axes of the conventional cell.", "The remaining notes are on the crystal's structure and ground state.", "The gap in r²SCAN+rVV10 is typically 20 to 30% too narrow, by our tests."], "structure": {"cell": {"a": 5.497, "b": 5.642, "c": 5.742, "alpha": 103.72, "beta": 107.04, "gamma": 91.25}, "sites": [["Ca", "1a", 0, 0, 0], ["As", "1a", 0.2275, 0.7159, 0.5678], ["As", "1a", 0.5769, 0.5596, 0.1315], ["S", "1a", 0.1615, 0.0894, 0.5517], ["S", "1a", 0.5259, 0.9359, 0.0791], ["S", "1a", 0.638, 0.6235, 0.5507], ["S", "1a", 0.9973, 0.5243, 0.1238]], "relaxed_in": "r²SCAN+rVV10", "starting_structure": "a calculated one from the Alexandria database"}, "values": {"r²SCAN_gap_without_the_coupling_eV": 1.46, "r²SCAN_gap_with_the_coupling_eV": 1.44, "valence_top_at": "near k = (−0.29, 0.51, 0.05)", "conduction_bottom_at": "near k = (0.42, 0.45, −0.2)", "valence_spin_splitting_meV": 23, "conduction_spin_splitting_meV": 19}, "ground_state": {"method": "r²SCAN+rVV10", "program": "dft", "energy_above_hull_meV_per_atom": 77, "magnetic_order": "none"}, "notes_on_the_results": {"notes": ["Without the coupling, neither edge is a threefold level that lies clear of the other bands, so no split-off energy is given.", "Spins at the valence edge: the band's two branches lie 23 meV apart, with their spins roughly along [1 0 −1]. The edge is a valley away from the k-points at which time reversal makes them meet, so it has no linear coefficient. Of such points the band comes nearest to the edge at the zone-boundary point k = (0.5, 0.5, −0.5), 21 meV lower, near which its branches part by 2αk, with α of 0.07 eV Å roughly along [2 3 3] and next to nothing across it.", "Spins at the conduction edge: the band's two branches lie 19 meV apart, with their spins roughly along [1 −2 1]. The edge is a valley away from the k-points at which time reversal makes them meet, so it has no linear coefficient. Of such points the band comes nearest to the edge at the zone-boundary point k = (0.5, −0.5, 0), 135 meV higher, near which its branches part by 2αk, with α of 0.31 eV Å roughly along [1 0 0] and next to nothing across it."]}, "run_times": {"this_property": ["r²SCAN single point, 2 runs (7 atoms): 7 s (60 k-points) and 20 s (245 k-points) on 4 vCPUs (AMD EPYC).", "r²SCAN single point with band energies (7 atoms, 60 k-points, bands at 204 k-points): 8 s on 16 vCPUs (AMD EPYC).", "r²SCAN single point with band energies, 3 runs (7 atoms, 60 k-points): from 12 s (bands at 30 k-points) to 14 s (bands at 59 k-points) on 4 vCPUs (AMD EPYC), summing to 39 s.", "r²SCAN+SOC single point with band energies (7 atoms, 60 k-points, with a search for the band edges over many further k-points): 23 s on 16 vCPUs (AMD EPYC).", "Together these used 13 vCPU-minutes."]}}